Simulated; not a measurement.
{"formula": "WO3N2H4", "space_group": "P3_221", "property": "electric field gradients and quadrupole couplings", "method": {"name": "r²SCAN+U+rVV10 (U = 3 eV on W)", "program": "dft", "known_error": "In our tests on 74 crystals, none a known magnet or with a U, 83 quadrupole couplings lay typically 10% from the measured ones, but small ones can be far off, and in four salts with nearly degenerate d orbitals Fe's Mössbauer splittings were mostly 1.6 to 3 times too large."}, "notes": ["The gradients are for atoms at rest. Vzz is the tensor's principal value of largest size. A coupling is the size of eQVzz/h, for the isotope's tabulated quadrupole moment Q (Stone, IAEA, INDC(NDS)-0833, 2021). A site's number counts its element's sites in the structure's order.", "Spin–orbit coupling is left out, which can move the gradients at and beside W. In our tests it moved some heavy elements' by next to nothing, and Bi's in Bi₂Se₃ by over half.", "We haven't compared a gradient at W with measurement, so the known error doesn't cover it.", "Our tests had no ²H, and no ¹⁴N in a molecule. Where water or a CH₃, NH₃ or NH₄ group turns, a measured coupling is an average, and can be far smaller.", "The remaining notes are on the crystal's structure and ground state.", "In our tests on oxides, the gap in r²SCAN with a U missed measured ones by 0.5 eV on average, and was about as often too wide as too narrow.", "With spin–orbit coupling a gap in r²SCAN+U+rVV10 is usually too narrow, so it needn't be nearer the real one than the gap without."], "caution": "Some of these results are doubtful; see the notes after them.", "values": {"sites": {"W": {"Vzz_1e21_V_per_m2": 18.5, "asymmetry": 0.44}, "O1": {"Vzz_1e21_V_per_m2": 5.93, "asymmetry": 0.4, "isotope": "17O", "quadrupole_coupling_size_MHz": 3.67, "highest_NQR_line_MHz": 1.07}, "O2": {"Vzz_1e21_V_per_m2": 2.34, "asymmetry": 0.85, "isotope": "17O", "quadrupole_coupling_size_MHz": 1.45, "highest_NQR_line_MHz": 0.393}, "N": {"Vzz_1e21_V_per_m2": 8.84, "asymmetry": 0.87, "Vzz_axis": "towards a neighbouring N", "isotope": "14N", "quadrupole_coupling_size_MHz": 4.37, "highest_NQR_line_MHz": 4.23}, "H1": {"Vzz_1e21_V_per_m2": 3.03, "asymmetry": 0.1, "isotope": "2H", "quadrupole_coupling_size_MHz": 0.209, "highest_NQR_line_MHz": 0.162}, "H2": {"Vzz_1e21_V_per_m2": 3.08, "asymmetry": 0.12, "isotope": "2H", "quadrupole_coupling_size_MHz": 0.213, "highest_NQR_line_MHz": 0.166}}}, "structure": {"cell": {"a": 5.749, "c": 9.195}, "sites": [["W", "3a", 0.1915, 0, "2/3"], ["O", "3b", 0.7995, 0, "1/6"], ["O", "6c", 0.2378, 0.4936, 0.2527], ["N", "6c", 0.006, 0.2567, 0.7547], ["H", "6c", 0.1242, 0.4512, 0.7199], ["H", "6c", 0.184, 0.3883, 0.9457]], "relaxed_in": "r²SCAN+U+rVV10 (U = 3 eV on W)", "starting_structure": "a measured one from the Crystallography Open Database"}, "ground_state": {"method": "r²SCAN+U+rVV10", "program": "dft", "energy_above_hull_meV_per_atom": 101, "magnetic_order": "none"}, "notes_on_the_results": {"notes": ["By Löwdin's projections, N's p orbital along the axis of Vzz holds 1.06 electrons, and the two across it 1.51 each on average. These counts move charge from anions to cations, so they compare only between sites with like neighbours, and to about 0.03 electron. In our tests such counts followed large changes of a gradient, but not always those of about 10%.", "Where the asymmetry is near 1, Vzz's sign and axis say little."]}, "run_times": {"this_property": ["r²SCAN+U+rVV10 single point with electric field gradients (30 atoms, 196 k-points): 11 s on 16 vCPUs (AMD EPYC).", "r²SCAN+U+rVV10 single point (30 atoms, 196 k-points): 11 s on 16 vCPUs (AMD EPYC).", "Together these used 5.9 vCPU-minutes."]}}